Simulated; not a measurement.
{"formula": "NH4BePO4", "space_group": "Pna2_1", "property": "Seebeck coefficient against doping and temperature", "of": {"carriers": "holes"}, "method": {"name": "Boltzmann equation at a constant relaxation time, on r²SCAN's bands with spin–orbit coupling", "program": "The DFT code and BoltzTraP2 26.3.1", "known_error": "In our only tests with gaps over 1 eV in r²SCAN, on three oxides and TiCoSb, whose gaps reach 2.2 eV, it fell short of all 14 measured coefficients, typically by a third. Our checks add no k-points between the lines that a note describes, so a value can occasionally be off by several times what they show, above all where many bands cross near an edge, as in a supercell."}, "notes": ["Each mass is that of one parabolic band with as many holes and the same conductivity or Seebeck coefficient.", "The values without an axis are for grains of all orientations side by side.", "While one sign of carrier conducts, the coefficient depends on how the relaxation time changes with energy, and not on its length. The second set of values has scattering in proportion to the density of states, which in doped crystals missed measurements by more, nearly always falling short, and sometimes had the wrong sign.", "Doping only moves the Fermi level in the static crystal's bands, which is crude at 10²¹ per cm³. Phonon drag and polarons are left out, and whether the crystal can be so doped or so heated isn't calculated.", "The remaining notes are on the crystal's structure and ground state.", "The gap in r²SCAN is typically 20 to 30% too narrow, by our tests."], "caution": "Some of these results are doubtful; see the notes after them.", "structure": {"cell": {"a": 8.721, "b": 8.588, "c": 4.936}, "sites": [["N", "4a", 0.0039, 0.1946, 0], ["H", "4a", 0.0068, 0.2938, 0.1146], ["H", "4a", 0.01, 0.2251, 0.8001], ["H", "4a", 0.0976, 0.8627, 0.5436], ["H", "4a", 0.0993, 0.1295, 0.0539], ["Be", "4a", 0.1748, 0.4072, 0.4858], ["P", "4a", 0.1841, 0.5855, 0.9862], ["O", "4a", 0.0104, 0.6076, 0.9929], ["O", "4a", 0.2328, 0.455, 0.1833], ["O", "4a", 0.2357, 0.5383, 0.6986], ["O", "4a", 0.2385, 0.2373, 0.5673]], "relaxed_in": "r²SCAN", "starting_structure": "a calculated one from the Materials Project"}, "values": {"net_doping_per_cm3": [1e+18, 1e+19, 1e+20, 1e+21], "seebeck_coefficient_microvolt_per_K": {"300 K": [686, 488, 293, 121], "600 K": [767, 569, 371, 178], "900 K": [806, 608, 409, 213]}, "seebeck_coefficient_with_scattering_by_density_of_states_microvolt_per_K": {"300 K": [621, 423, 229, 64], "600 K": [712, 513, 316, 129], "900 K": [763, 564, 367, 174]}, "seebeck_coefficient_by_axis_microvolt_per_K": {"a": {"300 K": [697, 499, 305, 134], "600 K": [780, 582, 384, 190], "900 K": [815, 617, 419, 221]}, "b": {"300 K": [668, 470, 275, 94], "600 K": [735, 537, 339, 142], "900 K": [772, 574, 376, 178]}, "c": {"300 K": [683, 485, 292, 130], "600 K": [780, 582, 385, 196], "900 K": [830, 632, 434, 240]}}, "conductivity_over_relaxation_time_1e18_per_ohm_m_s": {"300 K": [0.0073, 0.073, 0.71, 6.2], "600 K": [0.0052, 0.052, 0.51, 4.5], "900 K": [0.0038, 0.038, 0.38, 3.5]}, "conductivity_over_relaxation_time_by_axis_1e18_per_ohm_m_s": {"a": {"300 K": [0.012, 0.12, 1.2, 11], "600 K": [0.0097, 0.097, 0.96, 8.9], "900 K": [0.0076, 0.076, 0.75, 7.0]}, "b": {"300 K": [0.0078, 0.078, 0.76, 5.8], "600 K": [0.0045, 0.045, 0.44, 3.6], "900 K": [0.0029, 0.029, 0.28, 2.4]}, "c": {"300 K": [0.0017, 0.017, 0.16, 1.4], "600 K": [0.0012, 0.012, 0.12, 1.1], "900 K": [0.001, 0.0099, 0.099, 0.93]}}, "fermi_level_below_the_valence_band_top_eV": {"300 K": [-0.14, -0.08, -0.02, 0.06], "600 K": [-0.35, -0.23, -0.11, 0.02], "900 K": [-0.58, -0.4, -0.22, -0.03]}, "conductivity_mass_in_electron_masses": {"300 K": [3.9, 3.9, 3.9, 4.6], "600 K": [5.5, 5.5, 5.5, 6.2], "900 K": [7.4, 7.4, 7.5, 8.1]}, "seebeck_mass_in_electron_masses": {"300 K": [4.4, 4.4, 4.5, 4.6], "600 K": [4.2, 4.2, 4.1, 4.0], "900 K": [3.7, 3.7, 3.7, 3.6]}, "highest_power_factor_over_relaxation_time_1e10_W_per_m_K2_s": {"300 K": 9.5, "600 K": 14, "900 K": 16}, "doping_at_that_power_factor_per_cm3": {"300 K": 6e+20, "600 K": 9e+20, "900 K": 1e+21}, "seebeck_coefficient_at_that_power_factor_microvolt_per_K": {"300 K": 154, "600 K": 184, "900 K": 213}, "gap_of_these_bands_eV": 5.9}, "ground_state": {"method": "r²SCAN", "program": "dft", "energy_above_hull_meV_per_atom": 0, "magnetic_order": "none"}, "notes_on_the_results": {"notes": ["The bands have a gap of 5.90 eV, against a gap of 5.90 eV without spin–orbit coupling.", "Within 0.3 eV of their top, the valence bands have maxima at Γ (one valley), at the zone-boundary point k = (0, 0, 0.5) (one valley, 0.10 eV lower), at the zone-boundary point k = (0.5, 0, 0) (one valley, in one spin–orbit branch, 0.20 eV lower), at the zone-boundary point k = (0.5, 0.5, 0) (one valley, 0.28 eV lower) and further off at other points. Here k is in the reciprocal axes of the conventional cell. Valleys with a barrier of under 15 meV between them count as one. Where the coupling parts the spins, a valley that is named for a point may lie beside it. Where two bands cross, the interpolation can make the crossing look like a valley.", "The sums count the calculated bands' states within 1.2 eV of the band edges, with BoltzTraP2's limit on the Fermi function's argument (fd._FD_XMAX) set to 60. For the second set, our script finds the mean squared velocity at each energy in bins of 0.005 meV, on up to eight randomly shifted k-meshes.", "BoltzTraP2 interpolated the bands from 275 k-points that symmetry leaves distinct, and misses further points near the edges by about 1 meV. The crystal's lattice planes lie up to 8.7 Å apart, so each k-point near a band edge was put on a line of 12 across the zone, at right angles to those planes. As a check, the sums were repeated with lines of half as many, and with a Fourier series that is smoother from one line to the next, each time with other random shifts. That changes the given tables of Seebeck coefficients and conductivities by 2% or less, with a coefficient's size taken as at least 86 μV/K and at most 500.", "The highest power factor is sought among the dopings of 10¹⁷ to 10²¹ per cm³ that give the coefficient the carriers' own sign, and leave the Fermi level within 0.5 eV of the gap. At 900 K it is still rising at one of those limits."]}, "run_times": {"this_property": ["r²SCAN+SOC single point with band energies, 3 runs (44 atoms, 24 k-points): from 35 s (bands at 28 k-points) to 65 s (bands at 69 k-points) on 16 vCPUs (AMD EPYC), summing to 2.3 min.", "r²SCAN+SOC single point with band energies (44 atoms, 24 k-points, bands at 187 k-points): 2.7 min on 16 vCPUs (Intel Xeon).", "BoltzTraP2, band interpolation and Boltzmann transport, 3 runs (44 atoms, 28 bands): from 29 s to 36 s (both of those: 275 irreducible k-points) on 4 vCPUs (AMD EPYC), summing to 99 s.", "BoltzTraP2, band interpolation and search for valleys (44 atoms, 28 bands, 94 irreducible k-points): 2 s on 4 vCPUs (Intel Xeon).", "Together these used 86 vCPU-minutes."]}}